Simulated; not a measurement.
{"formula": "MnRuSi", "space_group": "Pnma", "property": "Mössbauer parameters", "of": {"nucleus": "99Ru"}, "method": {"name": "r²SCAN", "program": "dft", "known_error": "In our tests its isomer shifts missed 11 measured ones by 0.06 mm/s on average, of a range of 1.9."}, "notes": ["The parameters are for atoms at rest. Velocities are for the γ ray of 89.4 keV. The coupling is eQVzz, for the excited level's tabulated quadrupole moment Q of +231 mb (Stone, IAEA, INDC(NDS)-0833, 2021).", "The hyperfine field rests on the calculated magnetic order, leaves out its orbital and dipolar parts, which can be as large, and isn't given as a value. In our tests on two oxides, with parallel spins, it was 0.9 and 2.9 times the measured one.", "The isomer shift is against Ru metal, from the density at the nucleus by a straight line that is fitted to the measured shifts of 11 sites. Four of those are complex ions, which we calculated in salts of our own choice. We haven't compared this nucleus's calculated couplings with measured ones.", "The gradients are those of the magnetic state, whose order, uneven filling of the orbitals or slight distortion can give a site a gradient or an asymmetry that the structure's symmetry forbids.", "The remaining notes are on the crystal's structure and ground state.", "r²SCAN can give a metal moments that are too large, or that the real one lacks, and can choose the wrong order.", "r²SCAN's large moments on Mn made several metals' volumes over 5% too large in our tests."], "caution": "The crystal's structure or ground state is in some doubt; see the notes after the results.", "structure": {"cell": {"a": 6.189, "b": 3.89, "c": 6.983}, "sites": [["Mn", "4c", 0.0217, 0.25, 0.1822], ["Ru", "4c", 0.1619, 0.25, 0.562], ["Si", "4c", 0.2813, 0.25, 0.8816]], "relaxed_in": "r²SCAN", "starting_structure": "a calculated one from the Alexandria database"}, "values": {"sites": {"Ru": {"isomer_shift_mm_per_s": -0.21, "quadrupole_coupling_mm_per_s": 0.22, "Vzz_1e21_V_per_m2": 2.88, "asymmetry": 0.71, "Vzz_axis": "at 56° to its shortest bond (to Si)", "contact_hyperfine_field_T": null}}}, "ground_state": {"method": "r²SCAN", "program": "dft", "energy_above_hull_meV_per_atom": 0, "magnetic_order": "antiferromagnetic"}, "notes_on_the_results": {"notes": ["At Ru the calculation gives a contact hyperfine field of size 14.7 T.", "By Löwdin's projections, Ru's d orbitals hold 7.64 electrons, and dxy + dx²−y² − (dxz + dyz)/2 − dz² is +0.02, with z along the axis of Vzz. These counts move charge from anions to cations, so they compare only between sites with like neighbours, and to about 0.03 electron. A positive imbalance makes Vzz more positive, but uneven p orbitals, which aren't counted, often outweigh it.", "The remaining notes are on the crystal's structure and ground state.", "The crystal's relaxation moved far from the starting structure."]}, "run_times": {"this_property": ["r²SCAN single point with electric field gradients, 2 runs (12 atoms, spin-polarised): 42 s (540 k-points) and 82 s (1,120 k-points) on 16 vCPUs (AMD EPYC).", "r²SCAN single point (12 atoms, 540 k-points, spin-polarised): 55 s on 16 vCPUs (AMD EPYC).", "Together these used 48 vCPU-minutes."]}}